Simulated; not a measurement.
{"formula": "MnRhIr3", "space_group": "Cm", "property": "Mössbauer parameters", "of": {"nucleus": "193Ir"}, "method": {"name": "r²SCAN", "program": "dft", "known_error": "These runs use the DFT code's usual PAW data, as the ground state did."}, "notes": ["The hyperfine field rests on the calculated magnetic order, leaves out its orbital and dipolar parts, which can be as large, and isn't given as a value. It has hardly been tested at this nucleus, and may be several times off.", "Spin–orbit coupling is left out, which can move the gradients at and beside Ir. In our tests it moved some heavy elements' by next to nothing, and Bi's in Bi₂Se₃ by over half.", "The gradients are those of the magnetic state, whose order, uneven filling of the orbitals or slight distortion can give a site a gradient or an asymmetry that the structure's symmetry forbids.", "The remaining notes are on the crystal's structure and ground state.", "r²SCAN can give a metal moments that are too large, or that the real one lacks, and can choose the wrong order."], "values": {"sites": {"Ir1": {"isomer_shift_mm_per_s": 0.43, "quadrupole_splitting_mm_per_s": -0.53, "Vzz_1e21_V_per_m2": -3.36, "asymmetry": 0.3, "Vzz_axis": "at 34° to its shortest bond (to Ir)", "contact_hyperfine_field_T": null}, "Ir2": {"isomer_shift_mm_per_s": 0.44, "quadrupole_splitting_mm_per_s": -0.35, "Vzz_1e21_V_per_m2": -2.26, "asymmetry": 0.33, "Vzz_axis": "along c (towards a neighbouring Ir)", "contact_hyperfine_field_T": null}, "Ir3": {"isomer_shift_mm_per_s": 0.5, "quadrupole_splitting_mm_per_s": 0.97, "Vzz_1e21_V_per_m2": 6.04, "asymmetry": 0.47, "Vzz_axis": "at 39° to its shortest bond (to Ir)", "contact_hyperfine_field_T": null}, "Ir4": {"isomer_shift_mm_per_s": 0.42, "quadrupole_splitting_mm_per_s": -0.69, "Vzz_1e21_V_per_m2": -4.3, "asymmetry": 0.54, "Vzz_axis": "at 42° to its shortest bond (to Ir)", "contact_hyperfine_field_T": null}, "Ir5": {"isomer_shift_mm_per_s": 0.42, "quadrupole_splitting_mm_per_s": 0.54, "Vzz_1e21_V_per_m2": 3.52, "asymmetry": 0.11, "Vzz_axis": "at 45° to its shortest bond (to Mn)", "contact_hyperfine_field_T": null}, "Ir6": {"isomer_shift_mm_per_s": 0.5, "quadrupole_splitting_mm_per_s": -0.89, "Vzz_1e21_V_per_m2": -5.31, "asymmetry": 0.73, "Vzz_axis": "along b", "contact_hyperfine_field_T": null}}, "mean_isomer_shift_mm_per_s": 0.45}, "structure": {"cell": {"a": 13.723, "b": 3.835, "c": 5.393, "beta": 100.75}, "sites": [["Mn", "2a", 0, 0, 0], ["Mn", "2a", 0.402, 0, 0.6977], ["Rh", "2a", 0.6015, 0, 0.8021], ["Rh", "2a", 0.8015, 0, 0.3976], ["Ir", "2a", 0.2012, 0, 0.1005], ["Ir", "2a", 0.2017, 0, 0.5997], ["Ir", "2a", 0.4028, 0, 0.1985], ["Ir", "2a", 0.6011, 0, 0.3017], ["Ir", "2a", 0.802, 0, 0.8981], ["Ir", "2a", 1.0016, 0, 0.4998]], "relaxed_in": "r²SCAN", "starting_structure": "a calculated one from the Alexandria database"}, "ground_state": {"method": "r²SCAN", "program": "dft", "energy_above_hull_meV_per_atom": 20, "magnetic_order": "antiferromagnetic"}, "notes_on_the_results": {"notes": ["The parameters are for atoms at rest. Velocities are for the γ ray of 73 keV. The splitting has the sign of eQVzz, for the ground level's tabulated quadrupole moment Q of +751 mb (Stone, IAEA, INDC(NDS)-0833, 2021). A site's number counts its element's sites in the structure's order.", "At Ir1 the calculation gives a contact hyperfine field of size 22.3 T.", "At Ir2 the calculation gives a contact hyperfine field of size 23.5 T.", "At Ir3 the calculation gives a contact hyperfine field of size 5.8 T.", "At Ir4 the calculation gives a contact hyperfine field of size 23.7 T.", "At Ir5 the calculation gives a contact hyperfine field of size 7.3 T.", "At Ir6 the calculation gives a contact hyperfine field of size 3.3 T.", "By Löwdin's projections in the DFT code, Ir3's d orbitals hold 7.95 electrons, and dxy + dx²−y² − (dxz + dyz)/2 − dz² is −0.02, with z along the axis of Vzz; Ir4's d orbitals hold 7.89 electrons, and dxy + dx²−y² − (dxz + dyz)/2 − dz² is +0.02, with z along the axis of Vzz; Ir6's d orbitals hold 7.96 electrons, and dxy + dx²−y² − (dxz + dyz)/2 − dz² is +0.01, with z along the axis of Vzz. These counts move charge from anions to cations, so they compare only between sites with like neighbours, and to about 0.03 electron. A positive imbalance makes Vzz more positive, but uneven p orbitals, which aren't counted, often outweigh it.", "The isomer shift is against Ir metal, from the density at the nucleus by a straight line that is fitted to the measured shifts of 7 sites. So few sites make the known error itself unsure, and five of them are complex ions, which we calculated in salts of our own choice."]}, "run_times": {"this_property": ["r²SCAN single point with electric field gradients (20 atoms, 660 k-points, spin-polarised): 3.4 min on 16 vCPUs (Intel Xeon).", "r²SCAN single point with electric field gradients on a coarser k-mesh as a check (20 atoms, 336 k-points, spin-polarised): 4.0 min on 16 vCPUs (Intel Xeon).", "r²SCAN single point (20 atoms, 336 k-points, spin-polarised): 4.4 min on 16 vCPUs (Intel Xeon).", "Together these used 3.1 vCPU-hours."]}}